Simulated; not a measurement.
{"formula": "Pt2InSe3", "space_group": "P-3m1", "property": "electric field gradients and quadrupole couplings", "method": {"name": "r²SCAN", "program": "dft", "known_error": "In our tests on 74 crystals, 83 quadrupole couplings of various elements lay typically 10% from the measured ones, and within 25% four times in five, though small ones can be far off."}, "notes": ["The gradients are for atoms at rest. Vzz is the tensor's principal value of largest size. A coupling is the size of eQVzz/h, for the isotope's tabulated quadrupole moment Q (Stone, IAEA, INDC(NDS)-0833, 2021). A site's number counts its element's sites in the structure's order.", "Spin–orbit coupling is left out, which can move the gradients at and beside Pt and In. In our tests it moved some heavy elements' by next to nothing, and Bi's in Bi₂Se₃ by over half."], "caution": "Some of these results are doubtful; see the notes after them.", "values": {"sites": {"Pt1": {"Vzz_1e21_V_per_m2": null}, "Pt2": {"Vzz_1e21_V_per_m2": null}, "In": {"Vzz_1e21_V_per_m2": -5.56, "asymmetry": 0.0, "Vzz_axis": "along c", "isotope": "115In", "quadrupole_coupling_size_MHz": 104, "highest_NQR_line_MHz": 17.3}, "Se": {"Vzz_1e21_V_per_m2": -7.64, "asymmetry": 0.56}}}, "structure": {"cell": {"a": 7.531, "c": 5.299}, "sites": [["Pt", "1a", 0, 0, 0], ["Pt", "3e", 0.5, 0, 0], ["In", "2d", "1/3", "2/3", 0.3423], ["Se", "6i", 0.1715, 0.8285, 0.7626]], "relaxed_in": "r²SCAN", "starting_structure": "a calculated one, made by putting other elements into a structure from the Materials Project or the Crystallography Open Database and relaxing it with the learned potential PET-OMat"}, "ground_state": {"method": "r²SCAN", "program": "dft", "energy_above_hull_meV_per_atom": 13, "magnetic_order": "none"}, "notes_on_the_results": {"notes": ["In 10²¹ V/m², Vzz comes out as +6.32 (asymmetry 0.00) at Pt1 and +15.5 (asymmetry 0.33) at Pt2. That isn't given as a value, since it's what is left of large parts that cancel, on which our codes have disagreed.", "By Löwdin's projections, In's p orbital along the axis of Vzz holds 0.54 electrons, and the two across it 0.46 each on average. These counts move charge from anions to cations, so they compare only between sites with like neighbours, and to about 0.03 electron. In our tests an imbalance of under 0.2 electron followed the gradient poorly.", "At Se, a coarser mesh of k-points may change the gradient by up to a quarter, or by 0.04 × 10²¹ V/m² where it is small."]}, "run_times": {"this_property": ["r²SCAN single point with electric field gradients, 2 runs (12 atoms): 7 s (480 k-points) and 11 s (900 k-points) on 16 vCPUs (AMD EPYC).", "r²SCAN single point (12 atoms, 480 k-points): 14 s on 16 vCPUs (AMD EPYC).", "Together these used 8.5 vCPU-minutes."]}}